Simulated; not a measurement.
{"film": "amorphous In–Zn oxide (In:Zn = 1:2)", "defect": "two H in an oxygen vacancy", "method": "Plane-wave PAW DFT in VASP 6.6.1, with the potentials In_d, Ga_d_GW, Zn, O and H, at 450 eV, in a periodic amorphous cell of about 72 metal atoms, made self-consistent at the one k-point (¼, ¼, ¼). Each run begins with a rough one in PBEsol, which in a charged cell gives a BRMIX warning, as it starts from neutral atoms. Every run is a single point at a structure that r²SCAN relaxed in our DFT code, in a cell that a learned potential had quenched. A defect's structure is a minimum from a search about one site. It needn't be the lowest there, nor its charge the stable one. The cell has one defect for about 100 O, and a uniform background cancels any charge. Its O are matched to the perfect film's by the least movement, which also names any vacant site, and a distance from the defect is from the nearest of that site and its H. r²SCAN and LAK are meta-GGAs, and HSE06 is a screened hybrid. A quadrupole coupling, as NMR sees it, is C_Q = eQV_zz/h, where V_zz is the largest principal value in size of the electric field gradient at the nucleus, with the atoms at rest and no spin. η is that tensor's asymmetry, from 0 to 1, and near 1 the sign of C_Q means little. Q is 2.85783 for ²H, −25.58 for ¹⁷O, 772 for ¹¹⁵In, 107 for ⁷¹Ga and 122 for ⁶⁷Zn, in mb (Pyykkö, Mol. Phys. 116, 1328, 2018), the last good to 8%. The cores are frozen, so their polarisation is left out. The atoms described are any H, any hydroxyl's O, the nearest metal to any H on metal and, where electrons are trapped, the nearby metal or pair of metals whose spheres gain most s electrons in r²SCAN. Beside an H, those must also match the metals that hold the electrons in our DFT code. If that leaves no O or no metal, the most changed one is added, which is that within 4 Å whose 1s level the defect moves most, up or down. In, Ga and Zn count as bonded to O within 2.65, 2.35 and 2.5 Å, and to H within 2.45, 2.2 and 2.25, and H to O within 1.3.", "film's_making": "The film is modelled by 7 cubic, periodic and stoichiometric cells of 156 atoms, with no surface and no hydrogen of their own. A learned potential cooled each from a melt, at 10 K/ps from 1,900 to 700 K, at no pressure. 1 more of this film's cells was dropped for beginning to crystallise. r²SCAN relaxed the cells to zero pressure, though a cube keeps a shear stress of about 1 GPa, and aged them: it put a vacancy (neutral, and +2) or a proton at each O, or a hydride beside each metal atom, relaxed, undid that and relaxed again, and kept any form that was over 0.04 eV lower with no O–O or metal–metal bond. A wider search can still find lower ones. A sputtered or ALD film isn't made so, and its structure may differ.", "known_errors": "Against PySCF's r²SCAN with all electrons in 11 small molecules, the gradients at In, Ga and Zn were on average 10 to 12% too small with the usual potentials, and 2 to 4% with semicore ones, which free the next s and p shells. With either they were about 4% too small at O, and 3% too large at H. In four cells of amorphous InGaZnO₄, semicore potentials raised In's by 10%, Ga's by 9% and Zn's by 4%. No value here is corrected for that. In five defects' cells with the usual potentials, a cutoff of 600 eV or four k-points moved an element's in r²SCAN by under 1% on average. No larger cell was tried, and no second code has repeated a film.", "lab_check": "Against seven measured couplings of Zn, Ga and O in crystalline oxides and hydroxides, r²SCAN's median miss was 20%, which misses our bar of 15%, LAK's 20% and HSE06's 18%. r²SCAN's were 20 to 26% too small at three Ga, 43% at the one Zn, and up to 17% too large at three O. With semicore potentials, which we tried afterwards, its median miss was 18%. We found none at In or H, or in a film.", "series": "Quadrupole couplings: pairs of H in oxygen vacancies in amorphous In–Zn oxide (In:Zn = 1:2)", "cell": {"name": "cell 2, site 96", "atoms_with_no_defect": "In24 Zn48 O84", "side_Å": 12.53, "film's_density_g/cm³": 6.17}, "charge": "0", "hydrogen_is": "two H on metals", "metals_about_the_vacant_site_in_the_perfect_film": "In4", "atoms_within_4_Å_of_the_defect_or_described_below,_by_their_numbers_in_this_cell,_xyz_in_Å": "the vacant site: -2.29 2.66 -2.39; H 155: 0.00 0.00 0.00; H 156: -1.95 1.08 1.42; Zn 41: -2.85 2.41 1.91; O 140: -2.00 2.68 -0.71; Zn 33: -1.29 0.14 2.73; Zn 56: 0.16 -1.75 0.25; In 18: -1.68 0.67 -0.47; In 15: -4.00 3.49 -1.17; Zn 42: 1.48 1.71 0.39; O 83: -3.60 4.52 -3.09; O 139: -3.44 -0.60 2.49; O 97: 1.47 1.44 -1.48; O 92: -4.55 1.57 -1.83; O 134: 0.56 1.17 2.26; In 6: -1.78 0.76 -4.13; In 8: -1.67 5.19 -2.79; O 109: -0.81 -1.60 1.94; O 104: -1.33 -0.19 -2.33; O 85: -1.33 3.70 2.18; O 124: -3.43 1.97 3.64; O 131: -0.11 2.06 -4.12; O 133: 2.09 -1.87 0.49; O 122: -0.11 4.40 -1.71; O 118: -3.10 -0.98 -0.27; Zn 53: 0.70 2.81 -2.56; O 149: -0.42 -2.71 -1.34; O 114: -2.71 2.09 -5.53; Zn 49: 0.04 -1.39 -2.90; In 20: 2.13 -0.17 2.42; O 152: -4.42 3.20 0.99; In 17: -3.44 4.09 -5.18; O 74: -2.98 5.26 -0.33; O 123: -1.32 4.82 -4.82; In 3: -0.98 4.38 0.23; O 120: -1.58 0.09 4.67; Zn 50: -2.30 -2.08 -1.65; Zn 43: -5.30 -0.02 2.20; In 12: -2.96 -2.38 1.52; O 128: 3.31 0.96 1.10; O 75: -3.53 -0.28 -4.17; In 10: 0.67 3.21 2.95; O 129: -5.39 2.91 -4.53; Zn 32: -2.15 2.00 5.07; Zn 38: 2.96 -2.20 -1.29; Zn 46: -4.79 -0.17 -0.98; Zn 61: -6.15 2.01 -2.79; O 125: 1.37 3.61 0.88; In 7: -3.72 -0.66 4.55", "about_this_form": ["A wider search in r²SCAN has since found a lower form at this site and charge."], "nuclei": [{"nucleus": "²H of atom 155", "is": "an H on metal", "neighbours_(and_how_many_O_each_metal_has)": "Zn at 1.78 Å (3 O), In at 1.86 Å (3 O); nearest O at 2.53 and 2.60 Å", "C_Q_MHz": {"r²SCAN": 0.043, "LAK": 0.045, "HSE06": 0.045}, "η": {"r²SCAN": 0.76, "LAK": 0.77, "HSE06": 0.79}}, {"nucleus": "²H of atom 156", "is": "an H on metal", "neighbours_(and_how_many_O_each_metal_has)": "Zn at 1.68 Å (3 O), Zn at 1.74 Å (4 O), In at 1.95 Å (3 O); nearest O at 2.49 and 2.65 Å", "C_Q_MHz": {"r²SCAN": -0.055, "LAK": -0.057, "HSE06": -0.058}, "η": {"r²SCAN": 0.23, "LAK": 0.22, "HSE06": 0.21}}, {"nucleus": "¹⁷O of atom 140", "is": "the most changed O within 4 Å", "neighbours_(and_how_many_O_each_metal_has)": "In at 2.06 Å (3 O), In at 2.19 Å (6 O), In at 2.20 Å (6 O)", "from_the_defect_Å": 1.71, "in_the_perfect_film": "Zn at 1.96 Å (4 O), Zn at 2.03 Å (4 O), In at 2.06 Å (5 O), In at 2.46 Å (6 O)", "moved_from_there_Å": 1.38, "in_the_perfect_film_in_r²SCAN": {"C_Q_MHz": 3.44, "η": 0.7}, "C_Q_MHz": {"r²SCAN": 4.46, "LAK": 4.14, "HSE06": 4.7}, "η": {"r²SCAN": 0.69, "LAK": 0.67, "HSE06": 0.71}}, {"nucleus": "⁶⁷Zn of atom 56", "is": "the nearest metal to an H on metal", "neighbours": "O at 1.94, 1.95 and 1.96 Å; H at 1.78 Å; nearest metal Zn at 3.12 Å", "from_the_defect_Å": 1.78, "in_the_perfect_film": "O at 1.90, 1.91 and 1.92 Å; nearest metal Zn at 2.92 Å", "moved_from_there_Å": 0.37, "in_the_perfect_film_in_r²SCAN": {"C_Q_MHz": 53.0, "η": 0.16}, "C_Q_MHz": {"r²SCAN": 23.2, "LAK": 23.3, "HSE06": 23.7}, "η": {"r²SCAN": 0.47, "LAK": 0.47, "HSE06": 0.48}}, {"nucleus": "⁶⁷Zn of atom 41", "is": "the nearest metal to an H on metal", "neighbours": "O at 1.88, 1.98 and 2.01 Å; H at 1.68 Å; nearest metal Zn at 2.88 Å", "from_the_defect_Å": 1.68, "in_the_perfect_film": "O at 1.85, 1.96, 2.05 and 2.05 Å; nearest metal Zn at 2.83 Å", "moved_from_there_Å": 0.22, "in_the_perfect_film_in_r²SCAN": {"C_Q_MHz": -28.9, "η": 0.79}, "C_Q_MHz": {"r²SCAN": 14.4, "LAK": 14.5, "HSE06": 14.8}, "η": {"r²SCAN": 0.68, "LAK": 0.65, "HSE06": 0.68}}], "other_atoms_within_4_Å": {"columns": "the atom (and its neighbours), its distance from the defect in Å, C_Q in MHz in the perfect film in r²SCAN, the same here in r²SCAN, LAK and HSE06, and η here in r²SCAN", "rows": ["Zn 33 (4 O and 1 H, was 4 O) 1.74 26.0 -13.5 -13.8 -14.0 0.63", "In 18 (3 O and 2 H, was 5 O) 1.86 -113 -189 -186 -199 0.73", "In 15 (6 O) 2.25 106 -130 -130 -140 0.65", "Zn 42 (4 O) 2.29 -20.8 -24.1 -24.4 -24.9 0.99", "O 83 (In3Zn) 2.37 3.28 2.92 2.60 3.21 0.28", "O 139 (In2Zn2) 2.49 1.03 2.87 2.74 2.95 0.09", "O 97 (InZn2) 2.53 4.78 4.17 3.87 4.37 0.47", "O 92 (InZn2, was In2Zn2) 2.56 6.34 4.44 4.13 4.66 0.85", "O 134 (In2Zn2) 2.60 -2.20 -2.62 -2.43 -2.88 0.97", "In 6 (5 O, was 6 O) 2.62 255 355 351 374 0.31", "In 8 (4 O, was 6 O) 2.64 -172 240 239 251 0.51", "O 109 (InZn3) 2.64 -2.99 -2.00 -1.97 -1.98 0.90", "O 104 (In2Zn2) 2.69 -3.90 3.55 3.29 3.72 0.64", "O 85 (In3Zn) 2.80 2.23 2.35 2.23 2.49 0.44", "O 124 (Zn3) 2.81 4.59 3.60 3.42 3.72 0.04", "O 131 (In2Zn2) 2.85 2.27 2.23 2.02 2.38 0.37", "O 133 (In2Zn2) 2.85 2.02 2.95 2.72 3.12 0.01", "O 122 (In2Zn2) 2.87 1.96 -2.61 -2.51 -2.75 0.98", "O 118 (In2Zn2) 2.90 -3.08 -1.93 -1.87 -2.02 0.76", "Zn 53 (4 O) 3.00 17.9 17.2 17.5 17.5 0.07", "O 149 (Zn4) 3.05 3.24 2.68 2.64 2.73 0.46", "O 114 (In3Zn) 3.21 2.19 2.57 2.44 2.64 0.05", "Zn 49 (4 O) 3.22 40.6 42.4 43.2 43.0 0.77", "In 20 (5 O) 3.22 280 -284 -281 -301 0.69", "O 152 (InZn3) 3.28 -2.28 -2.35 -2.26 -2.39 0.49", "In 17 (6 O) 3.34 -221 200 199 211 0.91", "O 74 (In2Zn2, was In3Zn2) 3.39 -1.40 1.38 1.33 1.40 0.89", "O 123 (In3Zn) 3.39 -1.69 2.31 2.12 2.47 0.73", "In 3 (6 O) 3.40 -219 287 286 299 0.05", "O 120 (InZn3) 3.42 1.30 1.76 1.64 1.77 0.59", "Zn 50 (4 O) 3.51 26.5 32.3 33.0 33.0 0.58", "Zn 43 (4 O) 3.60 28.8 33.4 34.0 33.8 0.57", "In 12 (6 O) 3.61 -165 -222 -222 -235 0.64", "O 128 (InZn3, was InZn2) 3.61 2.40 -1.29 -1.21 -1.33 0.79", "O 75 (In2Zn) 3.66 3.82 3.58 3.26 3.82 0.11", "In 10 (6 O) 3.71 143 98 97 103 0.34", "O 129 (In3Zn) 3.77 2.65 2.34 2.25 2.40 0.45", "Zn 32 (4 O) 3.77 -12.8 -12.4 -12.6 -13.1 0.37", "Zn 38 (4 O) 3.90 -10.5 14.4 14.7 14.7 0.85", "Zn 46 (4 O) 3.92 17.9 15.6 15.9 15.9 0.90", "Zn 61 (4 O) 3.93 -17.8 22.5 22.7 23.0 0.89", "O 125 (In2Zn2) 3.96 -3.01 -2.47 -2.41 -2.49 0.81", "In 7 (5 O) 3.99 188 227 225 239 0.36"]}, "run_times": ["r²SCAN ground state, with core levels and field gradients, in VASP, 2 runs (156 to 157 atoms): 508 to 625 s each on 16 vCPUs (AMD EPYC).", "LAK ground state, with core levels and field gradients, in VASP (157 atoms): 537 s on 16 vCPUs (AMD EPYC).", "HSE06 ground state, with core levels and field gradients, in VASP (157 atoms): 2,545 s on 16 vCPUs (AMD EPYC)."]}